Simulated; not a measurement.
{"material": "Ba₀.₅Sr₀.₅Zr₀.₇₅Ti₀.₂₅O₃/PbZrO₃ on Ba₀.₅Sr₀.₅Zr₀.₇₅Ti₀.₂₅O₃(001)", "family": "junctions of perovskite oxides", "design": {"substrate": "Ba0.5Sr0.5Zr0.75Ti0.25O3", "face": "001", "first": "Ba0.5Sr0.5Zr0.75Ti0.25O3", "second": "PbZrO3"}, "junction": "Ba₀.₅Sr₀.₅Zr₀.₇₅Ti₀.₂₅O₃/PbZrO₃ on Ba₀.₅Sr₀.₅Zr₀.₇₅Ti₀.₂₅O₃(001)", "structure": "perovskite", "substrate": "Ba₀.₅Sr₀.₅Zr₀.₇₅Ti₀.₂₅O₃", "face": "(001)", "method": {"program": "dft", "version": "0.2.0 for most permittivities and relaxations of superlattices", "settings": "PAW at 520 eV. Each layer is relaxed in r²SCAN as a strained bulk crystal. Its band edges are those of a dielectric-dependent hybrid, which is PBE0 with its share of exact exchange set once to the inverse of the layer's electronic permittivity in r²SCAN. r²SCAN adds the shifts from a finer k-mesh and from spin–orbit coupling. The potentials at the atoms of an r²SCAN superlattice line up the two layers, whose middles are held while the interfaces relax, and the barriers are the mean of its two interfaces'."}, "check_against_measurements": {"summary": "The barrier for holes was compared with five measured junctions (Schafranek et al., 2011; Treske et al., 2015; Baniecki et al., 2017; Kim et al., 2019; Hoffmann et al., 2026), which are too few for a verdict. Two of the five are photoemission values that their authors think 0.3 and 0.4 eV too small, and two more junctions were left out since laboratories disagree. Its mean error was 0.58 eV in a value, more than the measured values' mean size of 0.34 eV, and 0.43 eV in a change between two junctions, which beats predicting no change (0.73 eV) only through one of the five. Two barriers calculated as 1.1 eV were measured as 0.16 and 0.30 eV, and one calculated as −0.54 eV as 0.15 eV. HSE06, which hadn't been chosen beforehand, did better on the same five, with 0.37 eV in a value and 0.16 eV in a change. The barrier for electrons did worse than predicting no change, with a mean error of 1.2 eV on six junctions, whose values were derived from valence offsets and gaps, or from tunnelling fits that their authors call underestimates (Kim et al., 2017 and 2019; Cho et al., 2021). Alloys and the gaps are unchecked.", "properties": {"barrier for holes": {"bar": "missed, with too few cases, an error in a change of 0.43 eV, against a bar of 0.35 and 0.73 for predicting no change, and an error in a value of 0.58 eV, against a bar of 0.17", "least_change_taken_as_resolved": "0.75 eV"}}, "failed": {"barrier for electrons": "an error in a change of 0.83 eV, against a bar of 0.13 and 0.27 for predicting no change"}}, "warnings": "An alloy is one small ordered cell, the interfaces are undoped, and the atoms don't vibrate. Whether a layer could be grown, or would relax its strain, separate or take another structure, is untested. Each bulk layer keeps a centre of inversion, so a ferroelectric is calculated unpolarised. The superlattice's free planes can polarise. In five junctions with a titanate, barring their moves in the plane changed the r²SCAN line-up by up to 0.05 eV. Relaxed in the DFT code's r²SCAN, eleven alloys' lattice constants lay from 0.1% below to 0.8% above the interpolated ones, so an alloy's strains can be out by that much. Two B cations in equal amounts are in rock-salt order, whose gap may be far from a random alloy's. The layers share an AO plane at one interface and a BO₂ plane at the other, and the barriers are the mean of the two. Those planes leave no charge even where the cations' valences differ, so any electron gas is left out.", "definitions": "The barrier for electrons is the second layer's conduction edge less the first's, and that for holes is the first's valence edge less the second's. Of the four methods, the last is the result, and the only one that the check against measurements speaks of. The substrate only sets the lattice in the plane. Strain is positive under tension, against a lattice that in an alloy is interpolated linearly between calculated ones.", "barriers_from_the_first_layer_into_the_second_eV": {"r²SCAN": {"electrons": 0.979, "holes": -0.664}, "HSE06": {"electrons": 0.741, "holes": -0.936}, "dielectric-dependent hybrid": {"electrons": 0.628, "holes": -1.112}, "that hybrid with spin–orbit coupling": {"electrons": 0.24, "holes": -1.103}}, "calculated_alignment": "staggered (type II)", "layers": [{"material": "Ba₀.₅Sr₀.₅Zr₀.₇₅Ti₀.₂₅O₃", "is_an_ordered_model_of_an_alloy": true, "strains_along_the_cell_vectors_in_the_plane_percent": [0.0, 0.0], "principal_strains_in_the_plane_percent": [0.0, 0.0], "strain_along_the_growth_percent": 0.4, "mean_bonds_A": {"Zr–O": 2.096, "Ti–O": 1.995}, "mean_B_O_B_angles_degrees": {"in the plane": 166.8, "across the plane": 168.9}, "electronic_permittivity_r2scan": 4.67, "share_of_exact_exchange": 0.214, "orbitals_of_the_edges_r2scan": {"valence": {"O 2p": 0.997}, "conduction": {"O 2p": 0.015, "Zr 4d": 0.278, "Ti 3d": 0.703}}, "gap_eV": {"r²SCAN": 2.944, "HSE06": 4.031, "dielectric-dependent hybrid": 4.446, "that hybrid with spin–orbit coupling": 4.444}, "structure_before_relaxing_A": {"symbols": ["O", "O", "O", "O", "O", "O", "O", "O", "O", "O", "O", "O", "Zr", "Zr", "Zr", "Ti", "Ba", "Sr", "Ba", "Sr"], "cell": [[5.806, 0.0, 0.0], [0.0, 5.806, 0.0], [0.0, 0.0, 8.211]], "positions": [[1.30635, 1.59665, -0.205273], [4.20935, 1.30635, 0.205273], [1.59665, 4.49965, -0.205273], [4.49965, 4.20935, 0.205273], [0.290303, 0.0, 2.05275], [2.612697, 2.903, 2.05275], [1.30635, 1.59665, 4.310773], [4.20935, 1.30635, 3.900227], [1.59665, 4.49965, 4.310773], [4.49965, 4.20935, 3.900227], [-0.290303, 0.0, 6.15825], [3.193303, 2.903, 6.15825], [0.0, 0.0, 0.0], [2.903, 2.903, 0.0], [0.0, 0.0, 4.1055], [2.903, 2.903, 4.1055], [2.903, 0.0, 2.05275], [0.0, 2.903, 2.05275], [2.903, 0.0, 6.15825], [0.0, 2.903, 6.15825]]}, "structure_after_relaxing_A": {"symbols": ["O", "O", "O", "O", "O", "O", "O", "O", "O", "O", "O", "O", "Zr", "Zr", "Zr", "Ti", "Ba", "Sr", "Ba", "Sr"], "cell": [[5.806, 0.0, 0.0], [0.0, 5.806, 0.0], [0.00878, -0.00999, 8.244215]], "positions": [[1.210872, 1.695105, 8.041531], [4.128143, 1.229461, -0.026988], [1.686637, 4.566548, 8.271203], [4.603908, 4.100904, 0.202684], [0.09817, 0.197223, 2.071925], [2.769904, 2.783359, 2.138167], [1.493068, 1.494663, 4.288597], [4.356858, 1.530222, 4.145703], [1.457922, 4.265788, 4.098511], [4.321712, 4.301346, 3.955618], [5.716609, -0.207214, 6.17229], [3.044876, 3.01265, 6.106048], [-0.0, -0.0, -0.0], [2.903, 2.903, -0.0], [0.00439, -0.004995, 4.122107], [2.90739, 2.898005, 4.122107], [2.923892, -0.017256, 2.118897], [0.039646, 2.865342, 2.142896], [2.890888, 0.007265, 6.125318], [-0.030867, 2.930667, 6.101319]]}}, {"material": "PbZrO₃", "is_an_ordered_model_of_an_alloy": false, "strains_along_the_cell_vectors_in_the_plane_percent": [-0.68, -0.68], "principal_strains_in_the_plane_percent": [-0.68, -0.68], "strain_along_the_growth_percent": 0.6, "mean_bonds_A": {"Zr–O": 2.104}, "mean_B_O_B_angles_degrees": {"in the plane": 156.3, "across the plane": 158.6}, "electronic_permittivity_r2scan": 5.93, "share_of_exact_exchange": 0.169, "orbitals_of_the_edges_r2scan": {"valence": {"O 2p": 0.764, "Pb 6s": 0.229}, "conduction": {"O 2s": 0.146, "O 2p": 0.093, "Zr 4s": 0.011, "Zr 5s": 0.014, "Zr 4d": 0.056, "Pb 6p": 0.678}}, "gap_eV": {"r²SCAN": 3.258, "HSE06": 3.836, "dielectric-dependent hybrid": 3.962, "that hybrid with spin–orbit coupling": 3.581}, "structure_before_relaxing_A": {"symbols": ["O", "O", "O", "O", "O", "O", "O", "O", "O", "O", "O", "O", "Zr", "Zr", "Zr", "Zr", "Pb", "Pb", "Pb", "Pb"], "cell": [[5.806, 0.0, 0.0], [0.0, 5.806, 0.0], [0.0, 0.0, 8.301126]], "positions": [[1.30635, 1.59665, -0.207541], [4.20935, 1.30635, 0.207541], [1.59665, 4.49965, -0.207541], [4.49965, 4.20935, 0.207541], [0.290283, 0.0, 2.075281], [2.612717, 2.903, 2.075281], [1.30635, 1.59665, 4.358104], [4.20935, 1.30635, 3.943022], [1.59665, 4.49965, 4.358104], [4.49965, 4.20935, 3.943022], [-0.290283, 0.0, 6.225844], [3.193283, 2.903, 6.225844], [0.0, 0.0, 0.0], [2.903, 2.903, 0.0], [0.0, 0.0, 4.150563], [2.903, 2.903, 4.150563], [2.903, 0.0, 2.075281], [0.0, 2.903, 2.075281], [2.903, 0.0, 6.225844], [0.0, 2.903, 6.225844]]}, "structure_after_relaxing_A": {"symbols": ["O", "O", "O", "O", "O", "O", "O", "O", "O", "O", "O", "O", "Zr", "Zr", "Zr", "Zr", "Pb", "Pb", "Pb", "Pb"], "cell": [[5.806, 0.0, 0.0], [0.0, 5.806, 0.0], [0.0, 0.0, 8.316523]], "positions": [[1.222434, 1.678702, 8.031728], [4.125434, 1.224298, 0.284795], [1.680566, 4.581702, 8.031728], [4.583566, 4.127298, 0.284795], [0.389117, 0.052893, 2.079131], [2.513883, 2.955893, 2.079131], [1.222434, 1.678702, 4.443056], [4.125434, 1.224298, 3.873466], [1.680566, 4.581702, 4.443056], [4.583566, 4.127298, 3.873466], [5.416883, -0.052893, 6.237392], [3.292117, 2.850107, 6.237392], [0.0, -0.0, -0.0], [2.903, 2.903, -0.0], [0.0, -0.0, 4.158261], [2.903, 2.903, 4.158261], [2.919136, -0.091637, 2.079131], [-0.016136, 2.811363, 2.079131], [2.886864, 0.091637, 6.237392], [0.016136, 2.994637, 6.237392]]}}], "superlattice": {"thicknesses_A": {"Ba₀.₅Sr₀.₅Zr₀.₇₅Ti₀.₂₅O₃": 22.7, "PbZrO₃": 27.0}, "atoms_held": [1, 3, 6, 8, 11, 14, 17, 20, 23, 26, 29, 31, 34, 36, 39, 42, 45, 48, 51, 53, 56, 59, 63, 66, 70, 73, 76, 79, 82, 85, 89, 92, 95, 98, 102, 105, 108, 111, 115, 118], "structure_before_relaxing_A": {"symbols": ["O", "O", "O", "O", "O", "O", "O", "O", "O", "O", "O", "O", "O", "O", "O", "O", "O", "O", "O", "O", "O", "O", "O", "O", "O", "O", "O", "O", "O", "O", "O", "O", "O", "Zr", "Zr", "Zr", "Zr", "Zr", "Zr", "Zr", "Zr", "Ti", "Ti", "Ti", "Ba", "Ba", "Ba", "Sr", "Sr", "Sr", "Ba", "Ba", "Sr", "Sr", "Sr", "O", "O", "O", "O", "O", "O", "O", "O", "O", "O", "O", "O", "O", "O", "O", "O", "O", "O", "O", "O", "O", "O", "O", "O", "O", "O", "O", "O", "O", "O", "O", "O", "O", "O", "O", "O", "O", "O", "O", "Zr", "Zr", "Zr", "Zr", "Zr", "Zr", "Zr", "Zr", "Zr", "Zr", "Zr", "Zr", "Zr", "Pb", "Pb", "Pb", "Pb", "Pb", "Pb", "Pb", "Pb", "Pb", "Pb", "Pb", "Pb", "Pb"], "cell": [[5.806, 0.0, 0.0], [0.0, 5.806, 0.0], [0.024145, -0.027472, 49.700291]], "positions": [[1.226237, 1.677623, 49.497607], [1.210872, 1.695105, 8.041531], [1.219652, 1.685115, 16.285746], [4.136923, 1.219471, 8.217227], [4.145703, 1.209481, 16.461442], [1.677857, 4.576538, 0.026988], [1.686637, 4.566548, 8.271203], [1.695417, 4.556558, 16.515418], [4.612688, 4.090914, 8.446899], [4.621468, 4.080924, 16.691114], [0.09817, 0.197223, 2.071925], [0.10695, 0.187233, 10.31614], [0.11573, 0.177243, 18.560355], [2.769904, 2.783359, 2.138167], [2.778684, 2.773369, 10.382382], [2.787464, 2.763379, 18.626597], [1.493068, 1.494663, 4.288597], [1.501848, 1.484673, 12.532812], [1.510628, 1.474683, 20.777027], [4.356858, 1.530222, 4.145703], [4.365638, 1.520232, 12.389918], [4.374418, 1.510242, 20.634133], [1.457922, 4.265788, 4.098511], [1.466702, 4.255798, 12.342726], [1.475482, 4.245808, 20.586941], [4.321712, 4.301346, 3.955618], [4.330492, 4.291356, 12.199833], [4.339272, 4.281366, 20.444048], [5.716609, 5.598786, 6.17229], [5.725389, 5.588796, 14.416505], [3.044876, 3.01265, 6.106048], [3.053656, 3.00266, 14.350263], [3.062436, 2.99267, 22.594478], [0.0, 0.0, 0.0], [0.00878, 5.79601, 8.244215], [0.01756, 5.78602, 16.48843], [2.91178, 2.89301, 8.244215], [2.92056, 2.88302, 16.48843], [0.00439, 5.801005, 4.122107], [0.01317, 5.791015, 12.366322], [0.02195, 5.781025, 20.610537], [2.90739, 2.898005, 4.122107], [2.91617, 2.888015, 12.366322], [2.92495, 2.878025, 20.610537], [2.923892, 5.788744, 2.118897], [2.932672, 5.778754, 10.363112], [2.941452, 5.768764, 18.607327], [0.039646, 2.865342, 2.142896], [0.048426, 2.855352, 10.387111], [0.057206, 2.845362, 18.631326], [2.890888, 0.007265, 6.125318], [2.899668, -0.002725, 14.369533], [5.775133, 2.930667, 6.101319], [5.783913, 2.920677, 14.345534], [5.792693, 2.910687, 22.589749], [1.246579, 1.651229, 24.465927], [1.246579, 1.65123, 32.78245], [1.246579, 1.65123, 41.098973], [4.149579, 1.196825, 25.035517], [4.149579, 1.196826, 33.35204], [4.149579, 1.196826, 41.668563], [4.125434, 1.224298, 0.284795], [1.704711, 4.55423, 24.465927], [1.704711, 4.55423, 32.78245], [1.704711, 4.55423, 41.098973], [4.607711, 4.099825, 25.035517], [4.607711, 4.099825, 33.35204], [4.607711, 4.099825, 41.668563], [4.583566, 4.127298, 0.284795], [0.413262, 0.025421, 26.829853], [0.413262, 0.025421, 35.146376], [0.413262, 0.025421, 43.462899], [2.538028, 2.92842, 26.829853], [2.538028, 2.92842, 35.146376], [2.538028, 2.92842, 43.462899], [1.246579, 1.65123, 29.193778], [1.246579, 1.651229, 37.510301], [1.246579, 1.651229, 45.826824], [4.149579, 1.196826, 28.624188], [4.149579, 1.196825, 36.940711], [4.149579, 1.196826, 45.257234], [1.704711, 4.55423, 29.193778], [1.704711, 4.55423, 37.510301], [1.704711, 4.55423, 45.826824], [4.607711, 4.099825, 28.624188], [4.607711, 4.099825, 36.940711], [4.607711, 4.099825, 45.257234], [5.441028, 5.725635, 22.671591], [5.441028, 5.725634, 30.988114], [5.441028, 5.725635, 39.304637], [5.441028, 5.725634, 47.62116], [3.316262, 2.822634, 30.988114], [3.316262, 2.822634, 39.304637], [3.316262, 2.822634, 47.62116], [0.024145, 5.778528, 24.750722], [0.024145, 5.778528, 33.067245], [0.024145, 5.778528, 41.383768], [2.927145, 2.875528, 24.750722], [2.927145, 2.875528, 33.067245], [2.927145, 2.875528, 41.383768], [2.903, 2.903, 0.0], [0.024145, 5.778528, 28.908983], [0.024145, 5.778528, 37.225506], [0.024145, 5.778528, 45.542029], [2.927145, 2.875528, 28.908983], [2.927145, 2.875528, 37.225506], [2.927145, 2.875528, 45.542029], [2.943281, 5.686891, 26.829853], [2.943281, 5.686891, 35.146376], [2.943281, 5.686891, 43.462899], [5.814009, 2.78389, 26.829853], [5.814009, 2.78389, 35.146376], [5.814009, 2.78389, 43.462899], [2.911009, 0.064165, 22.671591], [2.911009, 0.064165, 30.988114], [2.911009, 0.064165, 39.304637], [2.911009, 0.064165, 47.62116], [0.040281, 2.967164, 30.988114], [0.040281, 2.967164, 39.304637], [0.040281, 2.967164, 47.62116]]}, "structure_after_relaxing_A": {"symbols": ["O", "O", "O", "O", "O", "O", "O", "O", "O", "O", "O", "O", "O", "O", "O", "O", "O", "O", "O", "O", "O", "O", "O", "O", "O", "O", "O", "O", "O", "O", "O", "O", "O", "Zr", "Zr", "Zr", "Zr", "Zr", "Zr", "Zr", "Zr", "Ti", "Ti", "Ti", "Ba", "Ba", "Ba", "Sr", "Sr", "Sr", "Ba", "Ba", "Sr", "Sr", "Sr", "O", "O", "O", "O", "O", "O", "O", "O", "O", "O", "O", "O", "O", "O", "O", "O", "O", "O", "O", "O", "O", "O", "O", "O", "O", "O", "O", "O", "O", "O", "O", "O", "O", "O", "O", "O", "O", "O", "O", "Zr", "Zr", "Zr", "Zr", "Zr", "Zr", "Zr", "Zr", "Zr", "Zr", "Zr", "Zr", "Zr", "Pb", "Pb", "Pb", "Pb", "Pb", "Pb", "Pb", "Pb", "Pb", "Pb", "Pb", "Pb", "Pb"], "cell": [[5.806, 0.0, 0.0], [0.0, 5.806, 0.0], [0.024145, -0.027472, 49.700291]], "positions": [[1.235199, 1.696861, 49.618389], [1.210872, 1.695105, 8.041531], [1.219846, 1.688393, 16.270277], [4.136923, 1.219471, 8.217227], [4.152437, 1.223432, 16.486697], [1.714906, 4.624307, -0.109865], [1.686637, 4.566548, 8.271203], [1.693644, 4.559315, 16.503678], [4.612688, 4.090914, 8.446899], [4.609928, 4.093997, 16.703205], [0.142358, 0.125746, 2.072112], [0.10695, 0.187233, 10.31614], [0.158679, 0.188023, 18.571787], [2.732708, 2.848794, 2.153758], [2.778684, 2.773369, 10.382382], [2.740086, 2.794647, 18.633648], [1.491623, 1.492704, 4.288828], [1.501848, 1.484673, 12.532812], [1.506895, 1.546811, 20.797448], [4.355961, 1.527838, 4.108008], [4.365638, 1.520232, 12.389918], [4.385797, 1.554582, 20.564949], [1.454536, 4.259222, 4.151412], [1.466702, 4.255798, 12.342726], [1.524629, 4.322606, 20.67956], [4.314732, 4.301944, 3.977591], [4.330492, 4.291356, 12.199833], [4.400924, 4.290821, 20.389444], [5.707177, 5.61299, 6.175318], [5.725389, 5.588796, 14.416505], [3.058691, 2.99767, 6.112035], [3.053656, 3.00266, 14.350263], [3.16926, 3.087708, 22.58747], [-0.005162, 0.024798, -0.01497], [0.00878, 5.79601, 8.244215], [0.021185, 5.787419, 16.499486], [2.91178, 2.89301, 8.244215], [2.913195, 2.883464, 16.481079], [-0.001574, 5.801205, 4.121162], [0.01317, 5.791015, 12.366322], [0.030736, 5.764603, 20.633521], [2.893741, 2.912829, 4.138773], [2.91617, 2.888015, 12.366322], [2.936978, 2.805445, 20.587616], [2.916868, 5.789106, 2.120139], [2.932672, 5.778754, 10.363112], [2.950467, 5.741462, 18.623965], [0.025821, 2.854243, 2.179266], [0.048426, 2.855352, 10.387111], [0.046463, 2.836713, 18.626327], [2.889154, 0.012954, 6.127895], [2.899668, -0.002725, 14.369533], [5.76838, 2.932696, 6.108213], [5.783913, 2.920677, 14.345534], [5.782897, 2.918803, 22.545085], [1.184804, 1.704736, 24.446318], [1.246579, 1.65123, 32.78245], [1.267385, 1.636881, 41.102335], [4.133579, 1.172745, 24.843592], [4.149579, 1.196826, 33.35204], [4.167081, 1.209955, 41.64817], [4.146936, 1.25653, 0.07309], [1.775759, 4.612064, 24.52635], [1.704711, 4.55423, 32.78245], [1.714106, 4.555681, 41.102586], [4.651892, 4.044993, 24.911762], [4.607711, 4.099825, 33.35204], [4.616108, 4.09622, 41.646951], [4.624302, 4.117555, 0.305046], [0.394638, -0.158857, 26.808926], [0.413262, 0.025421, 35.146376], [0.402924, -0.11708, 43.456318], [2.615184, 3.024514, 26.783972], [2.538028, 2.92842, 35.146376], [2.59572, 3.019895, 43.468784], [1.273163, 1.622771, 29.153458], [1.246579, 1.651229, 37.510301], [1.243923, 1.657472, 45.787171], [4.175617, 1.20618, 28.662472], [4.149579, 1.196825, 36.940711], [4.158243, 1.200933, 45.372514], [1.726117, 4.553748, 29.147306], [1.704711, 4.55423, 37.510301], [1.755874, 4.598013, 45.739774], [4.621669, 4.083446, 28.619435], [4.607711, 4.099825, 36.940711], [4.631833, 4.080731, 45.271909], [5.58085, 5.610033, 22.675489], [5.47919, 5.640317, 30.976827], [5.441028, 5.725635, 39.304637], [5.543562, 5.545637, 47.608778], [3.310536, 2.939571, 30.977833], [3.316262, 2.822634, 39.304637], [3.260872, 3.109661, 47.635519], [0.026719, 5.790394, 24.734221], [0.024145, 5.778528, 33.067245], [0.012172, 5.800273, 41.374275], [2.898015, 2.80384, 24.681678], [2.927145, 2.875528, 33.067245], [2.929656, 2.861848, 41.372328], [2.913513, 2.901411, 0.044323], [0.004277, 5.797989, 28.900084], [0.024145, 5.778528, 37.225506], [0.027252, 5.800088, 45.523371], [2.92801, 2.833481, 28.900436], [2.927145, 2.875528, 37.225506], [2.899831, 2.836921, 45.545753], [2.845873, 5.521459, 26.779113], [2.943281, 5.686891, 35.146376], [2.874042, 5.579551, 43.48156], [5.768156, 2.952248, 26.776844], [5.814009, 2.78389, 35.146376], [5.774594, 2.930769, 43.467033], [2.944414, -0.281554, 22.617783], [2.880674, -0.055264, 30.957599], [2.911009, 0.064165, 39.304637], [2.917013, -0.160444, 47.613687], [0.010217, 3.00729, 30.968862], [0.040281, 2.967164, 39.304637], [-0.084236, 3.034284, 47.681327]]}}, "run_times": ["r²SCAN relaxation of a strained layer in the DFT code, 4 runs (20 atoms): 33 to 88 s each on 16 vCPUs (AMD EPYC, Intel Xeon).", "r²SCAN bands and permittivity of a strained layer in the DFT code, 2 runs (20 atoms): 158 to 166 s each on 16 vCPUs (AMD EPYC, Intel Xeon).", "r²SCAN, HSE06, dielectric-dependent hybrid and spin–orbit levels of a strained layer in the DFT code, 2 runs (20 atoms): 104 to 162 s each on 16 vCPUs (AMD EPYC).", "r²SCAN relaxation of the superlattice (120 atoms): 597 s on 16 vCPUs (Intel Xeon)."]}